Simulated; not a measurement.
{"material": "P6₃/mmc Ta₂AlC(0001) on Pm-3m ScPd₃(111)", "family": "joints between two conductors", "design": {"substrate": "ScPd3", "film": "Ta2AlC", "fit": 1}, "method": "One abrupt interface between two stoichiometric slabs in vacuum, at 0 K, with the film strained to the substrate. Indices are on the axes of each space group's standard setting. Each crystal was relaxed beforehand in r²SCAN+rVV10 in VASP. The learned potential PET-MAD ranked its faces and endings, and with D3 chose the arrangement, and but for magnetic metals and some other magnets set the film's thinning and inner displacements and each slab's far face, which DFT holds as they are. r²SCAN+rVV10 in our DFT code (PAW, 480 eV, dipole correction) relaxed up to 6 Å on each side of the interface, and the same atoms of each slab alone, for up to three pairs of endings. The values are those of the pair with the highest work of separation less the cost of its two cuts, which is the potential's less what the bare slabs gain in DFT.", "check_against_measurements": {"summary": "The works were compared with published values for 30 pairs. The 6 pairs of solid elements, whose values rest on estimated surface energies, were 0.27 J/m² off (root mean square), but the 24 of a metal on a carbide, nitride or boride, mostly measured as liquid drops and then raised by 28% (the median by which the solid metals' calculated surface energies exceed their liquids' measured surface tensions), were 1.3 J/m² too high on average, and their differences hardly beat predicting none (1.15 against 1.26 J/m²). The work functions of 41 faces, nearly all of elements, were 0.31 eV off, and 0.11 eV too low on average. Works between other compounds, and the distance, are unchecked. About a fifth of the library was added after this comparison: most of its magnets, ordered alloys and semimetals, every crystal of over 24 atoms, and those with Pr, Nd or a noble gas.", "properties": {"work of separation": {"bar": "missed, with an error in a change of 1.18 J/m², against a bar of 0.45 and 1.44 for predicting no change", "least_change_taken_as_resolved": "1.45 J/m²"}, "contact potential": {"bar": "missed, with an error in a change of 0.41 eV, against a bar of 0.30 and 0.82 for predicting no change", "least_change_taken_as_resolved": "0.45 eV"}}}, "warnings": ["Nothing tests how far the two crystals would react in time, or whether this interface could be grown. Other faces, endings or oxygen contents can give very different values."], "substrate": {"formula": "ScPd3", "space_group": "Pm-3m", "lattice_lengths_A": [3.966, 3.966, 3.966], "face": "(111)", "cells_in_the_ending": 1, "outer_planes_before_relaxing": "ScPd₃, ScPd₃ at 2.3 Å", "on_the_relaxed_bare_face": "each element's outermost atom lies at a depth of 0.0 Å for Pd and 0.1 Å for Sc", "bare_work_function_eV": 4.51}, "film": {"formula": "Ta2AlC", "space_group": "P6_3/mmc", "lattice_lengths_A": [3.068, 3.068, 13.912], "face": "(0001)", "cells_in_the_ending": 1, "outer_planes_before_relaxing": "Ta, C at 1.3 Å, Ta at 2.5 Å", "on_the_relaxed_bare_face": "each element's outermost atom lies at a depth of 0.0 Å for Ta, 1.2 Å for C and 4.6 Å for Al", "note": "The lattice lengths are the unstrained crystal's, and the bare levels the strained film's.", "bare_work_function_eV": 5.09}, "fit": "13 cells of Ta₂AlC(0001) on 4 of ScPd₃(111), with [52-70] along [10-1], in 109.0 Å² and 200 atoms; the film is strained by +1.4% and +1.4% in the plane and −0.9% along its normal", "values": {"work_of_separation_J_per_m2": 4.52, "shortest_distance_across_A": 2.52, "contact_potential_eV": 0.57}, "standard_errors": {}, "definitions": {"work_of_separation_J_per_m2": "The energy to part the interface into two relaxed slabs, with the film still strained.", "shortest_distance_across_A": "The shortest distance between an atom of the substrate and one of the film.", "contact_potential_eV": "The film's work function less the substrate's, on the bare faces that join."}, "search": ["the learned potential PET-MAD, with D3's dispersion, relaxed 32 placings of 2 pairs of endings, and has a work of separation of 4.56 J/m² for this one", "ScPd₃ ends, before relaxing and in one cell of its face, in ScPd₃, ScPd₃ at 2.3 Å", "Ta₂AlC ends, before relaxing and in one cell of its face, in Ta, C at 1.3 Å, Ta at 2.5 Å"], "other_endings": ["in the same DFT with Ta₂AlC ending in Al, Ta at 2.2 Å, which ranks 0.61 J/m² behind: contact potential −0.23 eV and work of separation 3.99 J/m², with a bare work function of 4.28 eV for Ta₂AlC and Al–Pd nearest across (its joined cell's furthest atom, of Al, moved 1.09 Å)"], "bonding": "shortest distance across 2.52 Å (Ta–Pd, the film's atom first); contacts within 1.17 times their covalent radii and 0.7 Å of both atoms' shortest: Ta–Pd 23.9 per nm² at 2.52–3.31 Å, Ta–Sc 6.4 per nm² at 2.92–3.36 Å", "structure": {"cell_A": [[11.217, 0.0, 0.0], [-5.608, 9.714, 0.0], [0.0, 0.0, 38.4]], "symbols": "Sc Pd Pd Pd Sc Pd Pd Pd Sc Pd Pd Pd Sc Pd Pd Pd Sc Pd Pd Pd Sc Pd Pd Pd Sc Pd Pd Pd Sc Pd Pd Pd Sc Pd Pd Pd Sc Pd Pd Pd Sc Pd Pd Pd Sc Pd Pd Pd Sc Pd Pd Pd Sc Pd Pd Pd Sc Pd Pd Pd Sc Pd Pd Pd Sc Pd Pd Pd Sc Pd Pd Pd Sc Pd Pd Pd Sc Pd Pd Pd Sc Pd Pd Pd Sc Pd Pd Pd Sc Pd Pd Pd Sc Pd Pd Pd Al Ta C Ta Al Ta C Ta Al Ta C Ta Al Ta C Ta Al Ta C Ta Al Ta C Ta Al Ta C Ta Al Ta C Ta Al Ta C Ta Al Ta C Ta Al Ta C Ta Al Ta C Ta Al Ta C Ta Al Ta C Ta Al Ta C Ta Al Ta C Ta Al Ta C Ta Al Ta C Ta Al Ta C Ta Al Ta C Ta Al Ta C Ta Al Ta C Ta Al Ta C Ta Al Ta C Ta Al Ta C Ta Al Ta C Ta", "substrate_atoms": 96, "positions_from_the_learned_potential_A": [[2.8, 1.62, 6.58], [-1.39, 4.04, 6.51], [-0.0, 1.64, 6.51], [1.38, 4.04, 6.51], [-0.01, 3.24, 8.74], [4.21, 0.81, 8.77], [2.8, 3.24, 8.77], [1.4, 0.81, 8.77], [5.61, -0.0, 11.05], [1.4, 2.43, 11.05], [2.8, -0.0, 11.05], [-1.4, 2.43, 11.05], [2.8, 1.62, 13.34], [-1.4, 4.05, 13.34], [-0.0, 1.62, 13.34], [1.4, 4.05, 13.34], [-0.02, 3.23, 15.63], [4.16, 0.84, 15.62], [2.75, 3.27, 15.6], [1.4, 0.85, 15.64], [0.04, 0.0, 17.72], [1.36, 2.53, 18.06], [0.05, 4.89, 18.04], [4.07, 2.59, 17.93], [-0.0, 6.48, 6.58], [-4.19, 8.9, 6.51], [-2.81, 6.5, 6.51], [-1.43, 8.9, 6.51], [-2.81, 8.1, 8.74], [1.4, 5.67, 8.77], [-0.0, 8.1, 8.77], [-1.41, 5.67, 8.77], [2.8, 4.86, 11.05], [-1.4, 7.29, 11.05], [0.0, 4.86, 11.05], [-4.21, 7.29, 11.05], [0.0, 6.48, 13.34], [-4.21, 8.9, 13.34], [-2.8, 6.48, 13.34], [-1.4, 8.9, 13.34], [-2.79, 8.11, 15.63], [1.39, 5.7, 15.63], [-0.02, 8.07, 15.64], [-1.38, 5.65, 15.64], [8.47, 4.67, 17.69], [-1.36, 7.2, 18.07], [2.76, 0.1, 18.04], [1.38, 7.34, 18.05], [8.41, 1.62, 6.58], [4.22, 4.04, 6.51], [5.61, 1.64, 6.51], [6.99, 4.04, 6.51], [5.6, 3.24, 8.74], [9.81, 0.81, 8.77], [8.41, 3.24, 8.77], [7.01, 0.81, 8.77], [11.22, -0.0, 11.05], [7.01, 2.43, 11.05], [2.8, 9.71, 11.05], [4.21, 2.43, 11.05], [8.41, 1.62, 13.34], [4.21, 4.05, 13.34], [5.61, 1.62, 13.34], [7.01, 4.05, 13.34], [5.59, 3.22, 15.56], [9.8, 0.78, 15.64], [8.4, 3.17, 15.6], [7.01, 0.76, 15.61], [-0.16, 9.7, 17.71], [6.84, 2.29, 17.92], [5.73, 4.82, 17.82], [9.7, 2.29, 18.03], [5.61, 6.48, 6.58], [1.42, 8.9, 6.51], [2.8, 6.5, 6.51], [4.18, 8.9, 6.51], [2.8, 8.1, 8.74], [7.01, 5.67, 8.77], [5.6, 8.1, 8.77], [4.2, 5.67, 8.77], [8.41, 4.86, 11.05], [4.21, 7.29, 11.05], [5.61, 4.86, 11.05], [1.4, 7.29, 11.05], [5.61, 6.48, 13.34], [1.4, 8.9, 13.34], [2.8, 6.48, 13.34], [4.21, 8.9, 13.34], [2.83, 8.09, 15.63], [7.05, 5.68, 15.58], [5.66, 8.09, 15.62], [4.25, 5.7, 15.59], [2.88, 5.05, 17.69], [4.42, 7.29, 18.01], [2.74, 9.66, 18.05], [-4.06, 7.17, 18.02], [4.93, 6.68, 31.89], [3.19, 7.18, 29.69], [4.49, 8.42, 28.46], [4.92, 6.68, 27.21], [3.19, 7.18, 25.0], [4.9, 6.68, 22.79], [4.46, 8.42, 21.56], [3.16, 7.16, 20.31], [1.91, 5.93, 31.89], [0.17, 6.43, 29.69], [1.47, 7.68, 28.46], [1.9, 5.93, 27.21], [0.17, 6.43, 25.0], [1.9, 5.93, 22.8], [1.46, 7.67, 21.6], [0.18, 6.44, 20.32], [4.06, 3.69, 31.89], [2.33, 4.19, 29.69], [3.62, 5.44, 28.46], [4.06, 3.69, 27.21], [2.33, 4.19, 25.0], [4.08, 3.67, 22.78], [3.6, 5.42, 21.57], [2.29, 4.14, 20.39], [-1.11, 5.19, 31.89], [-2.85, 5.68, 29.69], [-1.55, 6.93, 28.46], [-1.12, 5.19, 27.21], [-2.85, 5.69, 25.0], [-1.11, 5.18, 22.8], [-1.54, 6.94, 21.6], [-2.84, 5.76, 20.39], [1.04, 2.95, 31.89], [-0.69, 3.44, 29.69], [0.6, 4.69, 28.46], [1.04, 2.94, 27.21], [-0.69, 3.44, 25.0], [1.05, 2.93, 22.79], [0.6, 4.69, 21.58], [-0.69, 3.46, 20.29], [3.2, 0.7, 31.89], [1.47, 1.2, 29.69], [2.76, 2.45, 28.46], [3.19, 0.7, 27.21], [1.47, 1.2, 25.0], [3.2, 0.69, 22.79], [2.8, 2.41, 21.53], [1.47, 1.17, 20.33], [7.08, 4.44, 31.89], [5.35, 4.94, 29.69], [6.64, 6.18, 28.46], [7.08, 4.44, 27.21], [5.35, 4.94, 25.0], [7.06, 4.45, 22.78], [6.61, 6.19, 21.53], [5.3, 4.96, 20.31], [9.24, 2.2, 31.89], [7.51, 2.69, 29.69], [8.8, 3.94, 28.46], [9.23, 2.2, 27.21], [7.51, 2.7, 25.0], [9.25, 2.22, 22.79], [8.82, 3.99, 21.57], [7.58, 2.74, 20.32], [-5.43, 9.67, 31.89], [9.66, 0.45, 29.69], [-0.26, 1.7, 28.46], [-5.44, 9.67, 27.21], [9.66, 0.45, 25.0], [-5.44, 9.67, 22.8], [-0.25, 1.71, 21.55], [9.68, 0.47, 20.35], [-3.27, 7.43, 31.89], [6.21, 7.92, 29.69], [-3.71, 9.17, 28.46], [-3.28, 7.43, 27.21], [6.21, 7.93, 25.0], [-3.3, 7.43, 22.8], [-3.71, 9.16, 21.56], [6.18, 7.96, 20.33], [6.22, 1.45, 31.89], [4.49, 1.95, 29.69], [5.78, 3.19, 28.46], [6.21, 1.45, 27.21], [4.49, 1.95, 25.0], [6.24, 1.48, 22.78], [5.8, 3.21, 21.49], [4.54, 1.88, 20.32], [2.77, 8.92, 31.89], [1.04, 9.42, 29.69], [7.94, 0.95, 28.46], [2.76, 8.92, 27.21], [1.03, 9.42, 25.0], [2.76, 8.94, 22.8], [7.96, 0.98, 21.55], [1.08, 9.4, 20.38], [-0.25, 8.18, 31.89], [-1.98, 8.67, 29.69], [4.92, 0.21, 28.46], [-0.26, 8.18, 27.21], [-1.99, 8.67, 25.0], [-0.26, 8.17, 22.81], [4.95, 0.19, 21.6], [-1.95, 8.68, 20.32]], "relaxed_positions_A": [[2.8, 1.62, 6.58], [-1.39, 4.04, 6.51], [-0.0, 1.64, 6.51], [1.38, 4.04, 6.51], [-0.01, 3.24, 8.74], [4.21, 0.81, 8.77], [2.8, 3.24, 8.77], [1.4, 0.81, 8.77], [5.61, 0.0, 11.05], [1.4, 2.43, 11.05], [2.8, 0.0, 11.05], [-1.4, 2.43, 11.05], [2.8, 1.62, 13.34], [-1.4, 4.05, 13.34], [0.0, 1.62, 13.34], [1.4, 4.05, 13.34], [-0.02, 3.22, 15.61], [4.17, 0.84, 15.64], [2.76, 3.26, 15.6], [1.41, 0.85, 15.64], [0.04, -0.0, 17.7], [1.36, 2.54, 18.06], [0.06, 4.89, 18.05], [4.1, 2.59, 17.93], [-0.0, 6.48, 6.58], [-4.19, 8.9, 6.51], [-2.81, 6.5, 6.51], [-1.43, 8.9, 6.51], [-2.81, 8.1, 8.74], [1.4, 5.67, 8.77], [-0.0, 8.1, 8.77], [-1.41, 5.67, 8.77], [2.8, 4.86, 11.05], [-1.4, 7.29, 11.05], [0.0, 4.86, 11.05], [-4.21, 7.29, 11.05], [0.0, 6.48, 13.34], [-4.21, 8.9, 13.34], [-2.8, 6.48, 13.34], [-1.4, 8.9, 13.34], [-2.79, 8.12, 15.62], [1.39, 5.7, 15.63], [-0.01, 8.06, 15.65], [-1.37, 5.66, 15.65], [8.47, 4.7, 17.69], [-1.36, 7.2, 18.08], [2.76, 0.12, 18.08], [1.38, 7.32, 18.07], [8.41, 1.62, 6.58], [4.22, 4.04, 6.51], [5.61, 1.64, 6.51], [6.99, 4.04, 6.51], [5.6, 3.24, 8.74], [9.81, 0.81, 8.77], [8.41, 3.24, 8.77], [7.01, 0.81, 8.77], [11.22, 0.0, 11.05], [7.01, 2.43, 11.05], [2.8, 9.71, 11.05], [4.21, 2.43, 11.05], [8.41, 1.62, 13.34], [4.21, 4.05, 13.34], [5.61, 1.62, 13.34], [7.01, 4.05, 13.34], [5.6, 3.22, 15.55], [9.79, 0.79, 15.64], [8.4, 3.18, 15.63], [7.02, 0.76, 15.61], [-0.14, 9.7, 17.7], [6.88, 2.28, 17.93], [5.75, 4.83, 17.84], [9.71, 2.28, 18.07], [5.61, 6.48, 6.58], [1.42, 8.9, 6.51], [2.8, 6.5, 6.51], [4.18, 8.9, 6.51], [2.8, 8.1, 8.74], [7.01, 5.67, 8.77], [5.6, 8.1, 8.77], [4.2, 5.67, 8.77], [8.41, 4.86, 11.05], [4.21, 7.29, 11.05], [5.61, 4.86, 11.05], [1.4, 7.29, 11.05], [5.61, 6.48, 13.34], [1.4, 8.9, 13.34], [2.8, 6.48, 13.34], [4.21, 8.9, 13.34], [2.83, 8.08, 15.62], [7.06, 5.68, 15.58], [5.66, 8.08, 15.63], [4.26, 5.69, 15.61], [2.88, 5.01, 17.67], [4.42, 7.28, 18.04], [2.74, 9.64, 18.06], [-4.06, 7.19, 18.03], [4.91, 6.69, 31.9], [3.18, 7.18, 29.7], [4.47, 8.43, 28.47], [4.9, 6.69, 27.22], [3.18, 7.19, 25.01], [4.88, 6.69, 22.79], [4.45, 8.43, 21.55], [3.15, 7.17, 20.31], [1.89, 5.94, 31.9], [0.16, 6.44, 29.7], [1.45, 7.68, 28.47], [1.88, 5.94, 27.22], [0.16, 6.44, 25.01], [1.88, 5.94, 22.8], [1.44, 7.68, 21.58], [0.15, 6.44, 20.32], [4.05, 3.7, 31.9], [2.32, 4.2, 29.7], [3.61, 5.44, 28.47], [4.04, 3.7, 27.22], [2.32, 4.2, 25.01], [4.04, 3.69, 22.79], [3.59, 5.44, 21.57], [2.28, 4.17, 20.4], [-1.13, 5.19, 31.9], [-2.86, 5.69, 29.7], [-1.57, 6.94, 28.47], [-1.14, 5.19, 27.22], [-2.86, 5.69, 25.01], [-1.13, 5.19, 22.81], [-1.56, 6.94, 21.59], [-2.85, 5.74, 20.41], [1.03, 2.95, 31.9], [-0.7, 3.45, 29.7], [0.59, 4.7, 28.47], [1.02, 2.95, 27.22], [-0.7, 3.45, 25.01], [1.03, 2.94, 22.79], [0.58, 4.7, 21.57], [-0.7, 3.46, 20.29], [3.19, 0.71, 31.9], [1.45, 1.21, 29.7], [2.75, 2.45, 28.47], [3.18, 0.71, 27.22], [1.45, 1.21, 25.01], [3.18, 0.71, 22.79], [2.77, 2.43, 21.52], [1.45, 1.18, 20.33], [7.07, 4.45, 31.9], [5.34, 4.94, 29.7], [6.63, 6.19, 28.47], [7.06, 4.45, 27.22], [5.34, 4.95, 25.01], [7.04, 4.45, 22.8], [6.6, 6.19, 21.53], [5.29, 4.95, 20.32], [9.23, 2.21, 31.9], [7.49, 2.7, 29.7], [8.79, 3.95, 28.47], [9.22, 2.2, 27.22], [7.49, 2.7, 25.01], [9.22, 2.22, 22.79], [8.8, 3.98, 21.57], [7.54, 2.74, 20.33], [-5.44, 9.68, 31.9], [9.65, 0.46, 29.7], [-0.27, 1.71, 28.47], [-5.45, 9.68, 27.22], [9.65, 0.46, 25.01], [-5.46, 9.68, 22.81], [-0.27, 1.71, 21.54], [9.67, 0.46, 20.35], [-3.28, 7.44, 31.9], [6.2, 7.93, 29.7], [-3.72, 9.18, 28.47], [-3.29, 7.44, 27.22], [6.2, 7.93, 25.01], [-3.32, 7.44, 22.8], [-3.73, 9.17, 21.55], [6.17, 7.95, 20.33], [6.21, 1.46, 31.9], [4.47, 1.95, 29.7], [5.77, 3.2, 28.47], [6.2, 1.46, 27.22], [4.47, 1.96, 25.01], [6.21, 1.48, 22.8], [5.77, 3.21, 21.51], [4.52, 1.89, 20.33], [2.76, 8.93, 31.9], [1.02, 9.43, 29.7], [7.93, 0.96, 28.47], [2.75, 8.93, 27.22], [1.02, 9.43, 25.01], [2.75, 8.94, 22.8], [7.93, 0.98, 21.54], [1.04, 9.4, 20.39], [-0.26, 8.18, 31.9], [-2.0, 8.68, 29.7], [4.91, 0.21, 28.47], [-0.27, 8.18, 27.22], [-2.0, 8.68, 25.01], [-0.28, 8.18, 22.81], [4.92, 0.19, 21.59], [-1.98, 8.68, 20.32]], "largest_force_eV_per_A": 0.046}, "run_times": ["structure search with the learned potential PET-MAD and D3 (200 atoms): 245 s on 16 vCPUs (AMD EPYC).", "r²SCAN+rVV10 relaxation of a slab in our DFT code, 5 runs (96 to 200 atoms): 45 to 459 s each on 16 vCPUs (AMD EPYC, Intel Xeon).", "r²SCAN+rVV10 single point of a slab in our DFT code, 2 runs (200 atoms): 289 to 551 s each on 60 vCPUs (AMD EPYC, Intel Xeon).", "r²SCAN+rVV10 single point of a slab in our DFT code, 3 runs (96 to 104 atoms): 38 to 156 s each on 16 vCPUs (AMD EPYC, Intel Xeon)."]}